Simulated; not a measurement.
{"what": "the Si 2p and O 1s XPS lines at a defect", "defect": "a vacancy of O", "place": "5.5 Å into the amorphous SiO₂ from interface 2, 4H-SiC(1-100) under SiO₂", "stack": "SiO₂ on 4H-SiC(1-100)", "series": ["XPS lines: the O vacancy in a stack of SiO₂ on 4H-SiC(1-100), by its depth at interface 2, 4H-SiC(1-100) under SiO₂"], "model": "The clean cell has 265 atoms and is 12.3 × 10.1 Å in the plane. It repeats 13 Å of 4H-SiC and 12 Å of amorphous SiO₂, with no vacuum. In the plane the 4H-SiC has r²SCAN's lattice constant (a = 3.078 Å). The film is one small, fully bonded network of about 2.2 g/cm³, which stands in for the glass. Interface 1 has seven Si–O, four C–Si and three C–O bonds to the film. Interface 2 has seven Si–O, five C–Si and two C–O bonds to the film. The cell is one of 48 networks that were annealed by switching bonds under a model of springs, with four H atoms on chosen sorts of site. The learned potential PET-MAD relaxed the lowest, and r²SCAN chose among eight for a low energy, a clean gap, a small field in the channel and a usual density. The cell was aged until 47 anneals and pushes with PET-MAD proposed nothing that r²SCAN put 0.01 eV lower. r²SCAN then relaxed its atoms and its period. A real interface has many local structures, and this is only one.", "method": "XPS binding energies by ΔSCF in VASP 6.6.1, with plane waves to 420 eV and PAW potentials, in the screened hybrid HSE06, the meta-GGA r²SCAN and the GGA PBEsol, each self-consistent. A binding energy is the total energy with one core electron taken from one atom, less the ground state's, with the atoms held. The valence electrons relax about the hole. The hole is spherical and has no spin, and the other core electrons are frozen, so there are no multiplets, spin–orbit splittings, satellites or widths. The structures were relaxed beforehand in our DFT code's HSE06. The runs have the one k-point (¼, ¼, ¼). The electron leaves the cell, and the hole's periodic images are removed by this study's own solution of Komsa and Pasquarello's model, with the layers' calculated optical permittivities. That leaves a lone hole at its nearest interface, with the thick layer on each side going on for ever, and with any layer of under 8.5 Å between them as it is. No layer has free carriers. The defect has the lowest form that a search found near its site, from starts that were built by rule or proposed by learned potentials. It's named as it was built, and its bonds show what it became. Only a few of the added and near atoms have a hole. Most near ones were picked for a bond to an added atom or for the largest change of their potential in our DFT code, so they aren't typical. Each charge has the spin that a search for lower electronic states found in our DFT code, and keeps it with the hole. Of the charges that stayed at the defect, those given are up to three that HSE06 has lowest as the Fermi level crosses the gap of 4H-SiC, with the one at its top, and the neutral one of a bare O vacancy. None under −4 was tried, and those over +4 only for some impurities and added protons. The defect's own images are removed by that model too, with static permittivities, and its cell is lined up with the clean stack at the far atoms. The PAW files are C, H, O and Si_GW. VASP's warning from BRMIX comes once, as a charged cell's run starts from neutral atoms' densities, and is harmless there. Where mixing didn't settle, a run went on by direct minimisation, and any error from FEXCP is that first try's.", "known_errors": "Against measurements, this study's HSE06 values (r²SCAN's at metals) were off on average by 0.32 eV (28.4%) in 55 shifts of atoms at interfaces or defects (with the right sign in 50 of the 51 of 0.3 eV or more), 0.33 eV (12.1%) in 16 shifts between layers (with the right sign in 16 of the 16 of 0.3 eV or more) and 0.42 eV (42% of a typical shift of 1 eV) in 38 lines counted from another element's or from a metal's Fermi level. Our marks are 25% with nine right signs in ten for each of the first two groups, and 0.5 eV for the third. By those, the first misses. Without GeO₂'s values, whose miss led us to change Ge's PAW file, the first group was 0.29 eV (26.6%) off, and the first misses. 49 more measured values have no calculated one. A measured peak's assignment to a bonding is itself often inferred, and some were measured on another shell, as Ga's and Ge's 3d. Of the shifts in the first two groups, Si's 36 were 0.20 eV (10.8%) off; O's 12 were 0.50 eV (32.1%) off. As a test of the frozen core, HSE06's shifts between gas molecules were set against all-electron ΔSCF in PySCF: Si 2p was, on average over 5 shifts, 0.26 eV (12%) too large; O 1s was, on average over 15 shifts, 0.02 eV (1%) off. In r²SCAN, a cell of twice the area moved six shifts in three clean stacks by up to 0.04 eV (4% of a shift of 1 eV), and a 4 × 4 mesh of k-points by up to 0.01. A shift between two layers includes this model's interface dipole. Its error can only be judged from the band offsets, which have the functional's own error too. Over this study's defects the size checks average 0.02, 0.03 and 0.07 eV at charges 0, ±1 and ±2 (about 9, 3 and 6% of the initial-state changes), though far-reaching forms have none. At ±3 and ±4, where few have one, the correction for the defect's images averages 0.4 eV (25%). No higher charge has one, so those are the least sure. ", "notes": ["No value is given where it wasn't run, as r²SCAN's hole had drawn electrons into an empty level. That is so in HSE06 for Si174 in charge +2.", "No value is given where the hole pulls an empty level under the filled ones, and draws electrons into it, which sudden photoemission need not do. That is so in r²SCAN and PBEsol for Si174 in charge +2.", "A hole and its periodic images can pull an empty level under the filled ones, and the lowest state then has electrons in that level, which sudden photoemission need not put there. Where that happened or was likely, or the run didn't settle, the value is instead that of the state which direct minimisation reaches from the ground state's orbitals, with no empty bands, of which VASP warns. That is so in PBEsol for Si183 in charge +2."], "conventions": "A shift is positive where the binding energy is higher, and counts from a layer's mean line in the clean stack: Si 2p from that of the 4H-SiC and O 1s from that of the amorphous SiO₂. A mean line is that of the layer's regular inner atoms, with their mean initial state and the mean screening of up to three of them. A shift's initial-state part is that of the core's Kohn–Sham level in the ground state, and its final-state part is the rest, which comes from how the hole is screened. Each binding energy is calculated as a difference from the same line in a gas, and put on an absolute scale by the measured Si 2p at 107.3 eV in SiH₄ (as given in Ozaki, arXiv:1607.05544, 2016) and O 1s at 539.9 eV in H₂O (as given in Huang, J. Chem. Theory Comput., 20, 7990, 2024). A shift uses no measured value. The valence edge of 4H-SiC is its bulk's, at the layer's middle in the clean stack, in each functional's own bands, and a crystal's includes spin–orbit coupling. Its distance from this cell's last filled level is our DFT code's, with r²SCAN's for PBEsol. A measurement from the Fermi level is higher by that level's height over the edge. An IAO charge is an atom's charge in our DFT code's intrinsic atomic orbitals, in HSE06, without the hole. Atoms keep their numbers in the clean stack. A depth counts from the plane that divides two layers, which an interface's own atoms can lie on either side of. Both interfaces are 4H-SiC(1-100) under SiO₂. Added atoms follow the last. A change is an atom's binding energy with the defect, less its own in the clean stack. Places in Å count from the defect's centre, with z across the layers. A size check is what a cell of twice the area, relaxed again, would add to a line's initial-state part, going by the potential at that atom in our DFT code's HSE06. The values don't include it.", "mean_lines_of_the_clean_stack": [{"line": "Si 2p", "layer": "4H-SiC", "inner_atoms": 40, "of_which_a_hole_counts_in_the_mean": 1, "shift_eV": "the zero", "Si 2p binding energy from the valence edge of 4H-SiC, eV": {"HSE06": 99.23, "r²SCAN": 99.6, "PBEsol": 99.8}, "standard_deviation_of_their_initial_state_shifts_in_PBEsol_eV": 0.05, "slope_of_the_layer's_initial_state_shifts_along_z_in_PBEsol_eV_per_nm": 0.02, "part of the line that is screening by the other layers, in the continuum model, eV": 0.04}, {"line": "Si 2p", "layer": "amorphous SiO₂", "inner_atoms": 17, "of_which_a_hole_counts_in_the_mean": 3, "shift_eV": {"HSE06": 2.61, "r²SCAN": 2.68, "PBEsol": 2.49}, "Si 2p binding energy from the valence edge of 4H-SiC, eV": {"HSE06": 101.84, "r²SCAN": 102.28, "PBEsol": 102.3}, "standard_deviation_of_their_initial_state_shifts_in_PBEsol_eV": 0.27, "slope_of_the_layer's_initial_state_shifts_along_z_in_PBEsol_eV_per_nm": 0.3, "part of the line that is screening by the other layers, in the continuum model, eV": -0.21}, {"line": "O 1s", "layer": "amorphous SiO₂", "inner_atoms": 36, "of_which_a_hole_counts_in_the_mean": 3, "shift_eV": "the zero", "O 1s binding energy from the valence edge of 4H-SiC, eV": {"HSE06": 530.67, "r²SCAN": 531.18, "PBEsol": 531.44}, "standard_deviation_of_their_initial_state_shifts_in_PBEsol_eV": 0.18, "slope_of_the_layer's_initial_state_shifts_along_z_in_PBEsol_eV_per_nm": 0.3, "part of the line that is screening by the other layers, in the continuum model, eV": -0.16}], "the_same_atoms_in_the_clean_stack": [{"atom": "Si174", "place": "5.6 Å into the amorphous SiO₂ from interface 2", "bonds_angstrom": {"O199": 1.628, "O247": 1.655, "O255": 1.655, "O218": 1.689}, "iao_charge": 1.84, "Si 2p shift, eV": {"HSE06": 3.22, "r²SCAN": 3.28, "PBEsol": 3.07}, "parts_of_PBEsol's_shift_eV": {"initial_state": 1.56, "final_state": 1.51}}, {"atom": "Si183", "place": "4.3 Å into the amorphous SiO₂ from interface 2", "bonds_angstrom": {"O262": 1.609, "O199": 1.612, "O245": 1.625, "O221": 1.636}, "iao_charge": 1.84, "Si 2p shift, eV": {"HSE06": 2.53, "r²SCAN": 2.6, "PBEsol": 2.44}, "parts_of_PBEsol's_shift_eV": {"initial_state": 0.92, "final_state": 1.52}}, {"atom": "O214", "place": "2.5 Å into the amorphous SiO₂ from interface 2", "bonds_angstrom": {"Si178": 1.6, "Si179": 1.603}, "bond_angles_degrees": [146], "iao_charge": -0.92, "O 1s shift, eV": {"HSE06": -0.32, "r²SCAN": -0.31, "PBEsol": -0.3}, "parts_of_PBEsol's_shift_eV": {"initial_state": -0.19, "final_state": -0.11}}], "with_the_defect": [{"charge": "+2", "net_spin_moment_mu_B": 0, "Fermi levels at which our DFT code's HSE06 has it lowest of the charges that stayed at the defect, in eV over the valence edge of 4H-SiC where that layer comes nearest, in a gap of 3.13 eV": [0.0, 0.53], "place": "5.4 Å into the amorphous SiO₂ from interface 2", "new_bonds_angstrom": {"Si183–O214": 1.8}, "atoms_with_a_hole": [{"atom": "Si174", "which": "2.0 Å from the defect's centre", "place": "5.5 Å into the amorphous SiO₂ from interface 2", "bonds_angstrom": {"O247": 1.579, "O255": 1.581, "O218": 1.593}, "bond_angles_degrees": [115, 122, 123], "iao_charge": 1.91, "size_check_eV": -0.01}, {"atom": "Si183", "which": "2.6 Å from the defect's centre", "place": "3.8 Å into the amorphous SiO₂ from interface 2", "bonds_angstrom": {"O245": 1.583, "O262": 1.607, "O221": 1.639, "O214": 1.8}, "iao_charge": 1.84, "Si 2p shift, eV": {"HSE06": 4.85, "r²SCAN": 4.84, "PBEsol": 4.57}, "parts_of_PBEsol's_shift_eV": {"initial_state": 3.23, "final_state": 1.34}, "change_eV": {"HSE06": 2.32, "r²SCAN": 2.24, "PBEsol": 2.14}, "parts_of_PBEsol's_change_eV": {"initial_state": 2.31, "final_state": -0.17}, "size_check_eV": 0.03}, {"atom": "O214", "which": "4.4 Å from the defect's centre", "place": "2.8 Å into the amorphous SiO₂ from interface 2", "bonds_angstrom": {"Si179": 1.754, "Si178": 1.762, "Si183": 1.8}, "bond_angles_degrees": [90, 130, 134], "iao_charge": -0.83, "O 1s shift, eV": {"HSE06": 2.94, "r²SCAN": 2.89, "PBEsol": 2.75}, "parts_of_PBEsol's_shift_eV": {"initial_state": 3.24, "final_state": -0.49}, "change_eV": {"HSE06": 3.26, "r²SCAN": 3.2, "PBEsol": 3.05}, "parts_of_PBEsol's_change_eV": {"initial_state": 3.44, "final_state": -0.39}, "size_check_eV": 0.04}], "near_atoms_angstrom": {"Si174": [-1.94, 0.52, -0.1], "O247": [-1.45, -0.15, -1.44], "O262": [0.37, -0.96, 2.16], "Si183": [1.88, -0.7, 1.69], "O259": [1.44, 2.13, -0.7], "O245": [2.12, 0.84, 1.43], "O218": [-1.72, 2.07, 0.21], "O255": [-2.66, -0.45, 0.92], "Si176": [-0.92, -1.49, -2.38], "O221": [2.37, -1.73, 0.51], "Si195": [1.75, 2.33, 0.86], "O260": [-0.84, -2.69, -1.27], "O198": [0.52, -1.12, -2.95], "O206": [0.36, 2.93, 1.43], "O220": [2.08, 0.9, -2.95], "Si190": [-0.94, 3.56, 0.72], "Si165": [2.16, 2.25, -2.16], "O214": [3.17, -1.49, 2.66]}, "PBEsol's initial-state changes of the near atoms' lines, with no hole, eV": {"Si174 2p": 2.65, "O247 1s": 2.71, "O262 1s": 2.0, "Si183 2p": 2.31, "O259 1s": 1.26, "O245 1s": 1.93, "O218 1s": 2.43, "O255 1s": 2.4, "Si176 2p": 1.59, "O221 1s": 1.54, "Si195 2p": 1.55, "O260 1s": 1.23, "O198 1s": 1.22, "O206 1s": 1.47, "O220 1s": 0.89, "Si190 2p": 1.43, "Si165 2p": 0.98}}, {"charge": "0", "net_spin_moment_mu_B": 0, "Fermi levels at which our DFT code's HSE06 has it lowest of the charges that stayed at the defect, in eV over the valence edge of 4H-SiC where that layer comes nearest, in a gap of 3.13 eV": [0.53, 3.13], "place": "5.4 Å into the amorphous SiO₂ from interface 2", "new_bonds_angstrom": {"Si174–Si183": 2.48}, "atoms_with_a_hole": [{"atom": "Si174", "which": "1.3 Å from the defect's centre", "place": "5.4 Å into the amorphous SiO₂ from interface 2", "bonds_angstrom": {"O247": 1.66, "O255": 1.677, "O218": 1.713, "Si183": 2.485}, "iao_charge": 1.42, "Si 2p shift, eV": {"HSE06": 2.48, "r²SCAN": 2.48, "PBEsol": 2.38}, "parts_of_PBEsol's_shift_eV": {"initial_state": 1.38, "final_state": 1.0}, "change_eV": {"HSE06": -0.74, "r²SCAN": -0.79, "PBEsol": -0.7}, "parts_of_PBEsol's_change_eV": {"initial_state": -0.19, "final_state": -0.51}, "size_check_eV": -0.02}, {"atom": "Si183", "which": "1.4 Å from the defect's centre", "place": "4.4 Å into the amorphous SiO₂ from interface 2", "bonds_angstrom": {"O262": 1.619, "O245": 1.64, "O221": 1.672, "Si174": 2.485}, "iao_charge": 1.37, "Si 2p shift, eV": {"HSE06": 1.9, "r²SCAN": 1.91, "PBEsol": 1.84}, "parts_of_PBEsol's_shift_eV": {"initial_state": 0.85, "final_state": 0.99}, "change_eV": {"HSE06": -0.64, "r²SCAN": -0.69, "PBEsol": -0.6}, "parts_of_PBEsol's_change_eV": {"initial_state": -0.07, "final_state": -0.53}, "size_check_eV": -0.03}, {"atom": "O214", "which": "4.8 Å from the defect's centre", "place": "2.5 Å into the amorphous SiO₂ from interface 2", "bonds_angstrom": {"Si178": 1.601, "Si179": 1.608}, "bond_angles_degrees": [148], "iao_charge": -0.92, "O 1s shift, eV": {"HSE06": -0.38, "r²SCAN": -0.38, "PBEsol": -0.37}, "parts_of_PBEsol's_shift_eV": {"initial_state": -0.23, "final_state": -0.14}, "change_eV": {"HSE06": -0.06, "r²SCAN": -0.06, "PBEsol": -0.07}, "parts_of_PBEsol's_change_eV": {"initial_state": -0.04, "final_state": -0.03}, "size_check_eV": 0.0}], "near_atoms_angstrom": {"Si174": [-1.32, 0.29, 0.04], "Si183": [0.86, -0.4, 1.03], "O247": [-1.41, -0.19, -1.55], "O245": [1.79, 0.92, 1.31], "O262": [0.0, -0.8, 2.34], "O218": [-1.53, 1.97, 0.27], "O221": [1.95, -1.62, 0.72], "O255": [-2.52, -0.58, 0.82], "O259": [1.41, 2.45, -0.74], "Si176": [-0.91, -1.51, -2.39], "Si195": [1.7, 2.47, 0.86], "O260": [-0.8, -2.73, -1.29], "O198": [0.53, -1.27, -3.07], "O220": [1.96, 0.84, -2.78], "O206": [0.41, 3.2, 1.49], "Si190": [-0.99, 3.51, 0.73], "Si165": [2.14, 2.28, -2.17], "O214": [3.34, -1.88, 2.9]}, "PBEsol's initial-state changes of the near atoms' lines, with no hole, eV": {"Si174 2p": -0.19, "Si183 2p": -0.07, "O247 1s": 0.13, "O245 1s": 0.05, "O262 1s": 0.0, "O218 1s": -0.04, "O221 1s": -0.08, "O255 1s": -0.08, "O259 1s": 0.09, "Si176 2p": 0.05, "Si195 2p": 0.0, "O260 1s": 0.08, "O198 1s": 0.03, "O220 1s": 0.1, "O206 1s": -0.08, "Si190 2p": -0.09, "Si165 2p": 0.08}}], "agreement_of_the_functionals_on_the_changes": {"margin": 0.1, "all methods": {"on_each_atom's_sign": {"agree": 4, "disagree": 0, "too_close_to_tell": 1}, "on_each_pair's_order": {"agree": 9, "disagree": 0, "too_close_to_tell": 1}}, "r²SCAN against HSE06": {"on_each_atom's_sign": {"agree": 4, "disagree": 0, "too_close_to_tell": 1}, "on_each_pair's_order": {"agree": 9, "disagree": 0, "too_close_to_tell": 1}, "mean_difference": -0.048, "mean_absolute_difference_as_percent_of_the_mean_size": 3.4, "mean_absolute_difference_in_changes_between_atoms_as_percent_of_their_mean_size": 1.6}, "PBEsol against HSE06": {"on_each_atom's_sign": {"agree": 4, "disagree": 0, "too_close_to_tell": 1}, "on_each_pair's_order": {"agree": 9, "disagree": 0, "too_close_to_tell": 1}, "mean_difference": -0.064, "mean_absolute_difference_as_percent_of_the_mean_size": 6.8, "mean_absolute_difference_in_changes_between_atoms_as_percent_of_their_mean_size": 6.6}}, "median minutes for one hole on 32 CPUs, with each functional starting from the last one's orbitals": {"PBEsol": 3.0, "r²SCAN": 3.5, "HSE06": 17.2}, "run_times": ["single points of the ground state in VASP, in PBEsol, then r²SCAN, then HSE06, 3 runs (264 to 265 atoms): 1,790 to 2,460 s each on 32 vCPUs (AMD EPYC).", "single points with a core hole in VASP, in PBEsol, then r²SCAN, then HSE06, 15 runs (264 to 265 atoms): 1,045 to 2,396 s each on 32 vCPUs (AMD EPYC, Intel Xeon).", "single points with a core hole in VASP, in PBEsol, then r²SCAN (264 atoms): 1,092 s on 32 vCPUs (AMD EPYC).", "single points with a core hole and no empty bands in VASP, from PBEsol's ground state, in PBEsol (264 atoms): 278 s on 32 vCPUs (Intel Xeon)."]}